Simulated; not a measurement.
{"formula": "Bi", "space_group": "R-3m", "property": "relaxed structure and ground state", "method": {"name": "PBE+D3", "program": "dft", "in_general": "The crystal is relaxed with density functional theory in a plane-wave PAW code, using PBE+D3, with spin. That is PBE, a GGA functional, with the D3(BJ) correction for dispersion forces. DFT starts from a learned potential's guess (PET-MAD or PET-OMat) where that lies near the starting structure, and from the starting structure too where the guess goes far. A few collinear magnetic orders are tried wherever a moment survives, and the relaxation keeps the starting symmetry unless such an order lowers it. All this is at 0 K, for perfectly ordered crystals, without zero-point energy, spin–orbit coupling or a Hubbard U."}, "values": {"volume_Å3_per_atom": 34.57, "density_g_per_cm3": 10.04, "formation_energy_eV_per_atom": 0.0, "band_gap_eV": 0.0, "magnetic_order": "none"}, "structure": {"cell": {"a": 4.533, "c": 11.653}, "sites": [["Bi", "6c", 0, 0, 0.2372]], "relaxed_in": "PBE+D3", "starting_structure": "a measured one from the Crystallography Open Database", "before_relaxation": {"space_group": "R-3m", "cell": {"a": 4.546, "c": 11.862}, "sites": [["Bi", "6c", 0, 0, 0.2339]]}}, "measured": ["Measured at 298 K: a = 4.546 Å and c = 11.862 Å (Schiferl and Barrett, Journal of Applied Crystallography, 1969; COD 9009658). The relaxed volume is 2.3% smaller. In the measured cell, the relaxed fractional coordinates put every atom within 0.04 Å of its measured place."], "notes_on_the_results": {"notes": ["Relaxed Bi: space group R-3m, 2 atoms in the primitive cell, 34.57 Å³ per atom, 10.04 g/cm³", "Neighbours: Bi has 6 Bi (3 at 3.09 and 3 at 3.44 Å) [octahedron, uneven bonds, angles 82 to 94°].", "Formation energy: 0.000 eV per atom, from rhombohedral Bi (space group R-3m).", "Magnetism: no moments survive from a start with parallel spins.", "Band gap (PBE+D3): none, as the valence and conduction bands overlap, by at least 0.38 eV. The density of states at the Fermi level, averaged over about 0.1 eV, is 0.10 per eV per atom."]}, "run_times": {"this_calculation": ["PBE+D3 single point (2 atoms, 5×5×5 k-mesh, spin-polarised): 2 s on 4 vCPUs (AMD EPYC).", "PBE+D3 relaxation, 3 runs (2 atoms): from 7 s (11×11×11 k-mesh, 2 steps) to 46 s (15×15×15 k-mesh, 6 steps) on 4 vCPUs (Intel Xeon), summing to 88 s.", "PBE+D3 single point with band energies, 4 runs (2 atoms, 9×9×9 k-mesh): from 2 s (bands at 99 k-points) to 12 s (bands at 1,076 k-points) on 4 vCPUs (AMD EPYC), summing to 20 s.", "s-dftd3, D3 dispersion energies at several volumes (2 atoms): 1 s on 4 vCPUs (Intel Xeon).", "Together these used 7.4 vCPU-minutes."]}}